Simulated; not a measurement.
{"formula": "Hf2Ir2Sn", "space_group": "P4/mbm", "property": "orbital make-up of the electronic states", "method": {"name": "r²SCAN, with Löwdin's projections of the states", "program": "our DFT code", "known_error": "In our tests on 61 crystals, our DFT code and VASP agreed within 0.05 eV on a centre and 1 point on a share nine times in ten, but another choice of orbitals often changes a share by 10 to 60% of itself, and typically moves a centre by 0.1 eV, or by 0.3 for an early metal's d and 0.7 for a metal's p."}, "notes": ["Our DFT code projects the states on free atoms' orbitals, made orthogonal by Löwdin's method, and our own script averages over energy, so counts and shares are approximate.", "A shell's centre is the mean energy of the middle 80% of its filled states, over all its element's atoms, and its marks are the means around their 10% and 90% points. Its count includes its share of the bonds, so a formally empty shell has one too.", "Energies are from the Fermi level, and states are counted down to −12 eV, or −17 for Hf 5d, Sn 5s and Sn 5p. A shell may have gaps between its marks, so its centre is a mean and needn't be a level. Weight in a distant band can pull a mark far out, and the centre too.", "Densities of states are of both spins, and are converged to about 5%, except beside narrow peaks and in dips. Those at the Fermi level are averaged over about 0.1 eV, so beside a steep edge they take in its tail.", "The rest of the states lies in shells that aren't named, such as most elements' outer s, or in no orbital, as between the atoms. Most metals' empty p shells aren't projected on, so their neighbours' counts and shares take in part of that weight.", "These states are calculated without spin–orbit coupling, which would split Hf 5d, Ir 5d and Sn 5p."], "values": {"filled_shells": {"Hf 5d": {"electrons_per_atom": 3.0, "centre_eV": -3.16, "lower_mark_eV": -5.8, "upper_mark_eV": -0.7}, "Ir 5d": {"electrons_per_atom": 8.0, "centre_eV": -3.13, "lower_mark_eV": -4.9, "upper_mark_eV": -1.5}, "Sn 5s": {"electrons_per_atom": 1.4, "centre_eV": -7.93, "lower_mark_eV": -10.0, "upper_mark_eV": -2.5}, "Sn 5p": {"electrons_per_atom": 2.8, "centre_eV": -3.59, "lower_mark_eV": -6.9, "upper_mark_eV": -0.8}}, "states_at_the_fermi_level_per_eV_per_atom": 0.15, "mean_states_per_eV_per_atom_in_ranges_from_the_fermi_level": {"−1.5 to 0 eV": 0.56, "−0.3 to 0 eV": 0.22, "0 to 0.3 eV": 0.22, "0 to 1.5 eV": 0.42}, "shares_at_the_fermi_level_percent": {"Hf 5d": 44, "Ir 5d": 25, "Sn 5p": 15, "Sn 5s": 5, "the rest": 11}, "states_at_the_fermi_level_per_eV_per_atom_of_its_element": {"Hf 5d": 0.16, "Ir 5d": 0.092, "Sn 5s": 0.035, "Sn 5p": 0.11}}, "structure": {"cell": {"a": 7.72, "c": 3.135}, "sites": [["Hf", "4g", 0.1601, 0.6601, 0], ["Ir", "4h", 0.3671, 0.8671, 0.5], ["Sn", "2b", 0, 0, 0.5]], "relaxed_in": "r²SCAN", "starting_structure": "a calculated one from the Open Quantum Materials Database"}, "ground_state": {"method": "r²SCAN", "program": "our DFT code", "energy_above_hull_meV_per_atom": 60, "magnetic_order": "none"}, "notes_on_the_results": {"notes": ["Within 1.5 eV of the Fermi level the density of states, per eV and atom and averaged over about 0.1 eV, is highest (0.99) at −1.20 eV. It stays above half of that from −1.38 to −0.43 eV. Within 1.5 eV of the Fermi level it is lowest (0.13) at −0.05 eV."]}, "run_times": {"this_property": ["Our DFT code, r²SCAN single point with density of states (10 atoms, 275 k-points, 1,701-point k-mesh for the density of states): 25 s on 16 vCPUs (AMD EPYC)."]}}